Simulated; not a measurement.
{"formula": "Na2UPo3", "space_group": "C2/m", "property": "relaxed structure and formation energy", "method": {"name": "r²SCAN+rVV10", "program": "dft", "known_error": "On compounds of Pa to Cm in our tests, with or without rVV10, it missed over 50 measured formation enthalpies by 0.07 to 0.08 eV per atom and 147 volumes by 2.2% on average."}, "notes": ["DFT took every step of the relaxation. No distortion of lower symmetry was looked for, except any that an order of spins or orbitals brings, so the crystal may be unstable against one.", "The values with spin–orbit coupling rest on a further run, with no atom moved and the spins started along c. All the others leave it out. With Pa to Cm we haven't tested the coupling's effect on the formation energy against measurement, and it can differ much between functionals and between programs.", "The hull is built from a list of measured and predicted phases of these elements, in the same method. Most of those were relaxed by a learned potential and then loosely by DFT, which in a few left the potential's cell as it was.", "In our tests the cohesive energies of Th to Cm missed by up to 1 eV per atom.", "Without spin–orbit coupling, which lowers free atoms of Tl, Pb, Bi and Po, the cohesive energy is too high.", "The density takes Po's mass number as 209.", "A label such as Na1 counts that element's sites, in the structure's order.", "Our list of phases has no other structure of this formula, so none was compared.", "Nearly all the compounds of Po from which the hull is built are copies of like elements' compounds, so a missing competing phase is likelier than usual.", "A partly filled 5f shell has several states in r²SCAN, and a calculation can end in one that is up to 0.1 eV per atom above the lowest, with another gap and another ranking of the magnetic orders. In our tests, r²SCAN's volumes for metals with moments on uranium ran from 4% too small to 7% too large.", "The moments on uranium are the spins alone, without the orbital moment, which opposes the spin and is usually as large or larger. The real moments on uranium, and their order, may be quite different, and in many such metals they vanish.", "Its band edges weren't searched for again with spin–orbit coupling, so its gap with that may be too wide. Its two gaps alone don't show whether spin–orbit coupling has inverted the bands.", "r²SCAN+rVV10 can give a metal moments that are too large, or that the real one lacks, and can choose the wrong order."], "caution": "Some of these results are doubtful; see the notes after them.", "structure": {"cell": {"a": 7.902, "b": 13.693, "c": 8.025, "beta": 109.21}, "sites": [["Na", "2a", 0, 0, 0], ["Na", "2d", 0, 0.5, 0.5], ["Na", "4g", 0, 0.3386, 0], ["U", "4h", 0, 0.1674, 0.5], ["Po", "4i", 0.232, 0, 0.7394], ["Po", "8j", 0.2455, 0.1741, 0.2604]], "relaxed_in": "r²SCAN+rVV10", "before_relaxation": {"source": "a guess, made by putting other elements into another crystal's structure, with its cell estimated from like compounds, by learned potentials and a fit to DFT's volumes", "space_group": "C2/m", "cell": {"a": 7.985, "b": 13.84, "c": 8.085, "beta": 109.31}, "sites": [["Na", "2a", 0, 0, 0], ["Na", "2d", 0, 0.5, 0.5], ["Na", "4g", 0, 0.3382, 0], ["U", "4h", 0, 0.1673, 0.5], ["Po", "4i", 0.2297, 0, 0.7367], ["Po", "8j", 0.2456, 0.1754, 0.2638]]}}, "values": {"formation_energy_eV_per_atom": -0.86, "energy_above_hull_meV_per_atom": 0, "cohesive_energy_eV_per_atom": 3.46, "band_gap_eV": 0.0, "states_at_fermi_level_per_eV_per_atom": 0.2, "unenhanced_sommerfeld_coefficient_mJ_per_K2_per_mol_of_atoms": 0.47, "density_g_per_cm3": 7.38, "volume_Å3_per_atom": 34.17, "magnetic_order": "antiferromagnetic", "kind_of_order_is_decided_in_this_method": false, "net_moment_μB_per_formula_unit": 0.0, "formation_energy_with_spin_orbit_eV_per_atom": -0.793, "band_gap_with_spin_orbit_eV": 0.07, "dimensions_of_bonding": 3, "is_polar": false, "nearest_neighbours_Å": {"U–Po": 3.15, "Na–Po": 3.2}, "neighbours": {"Na1": "6 Po (2 at 3.20 and 4 at 3.34 Å) [octahedron, angles 86 to 94°]", "Na2": "6 Po (2 at 3.29 and 4 at 3.30 Å) [octahedron]", "Na3": "6 Po (2 at 3.25, 2 at 3.29 and 2 at 3.35 Å) [octahedron, angles 85 to 96°]", "U": "6 Po (4 at 3.15 and 2 at 3.16 Å) [octahedron]", "Po1": "2 U at 3.16 Å and 4 Na (1 at 3.20 and 3 at 3.29 Å)", "Po2": "2 U at 3.15 Å and 4 Na at 3.25 to 3.35 Å"}, "lowest_mixture_of_other_formulas": [{"formula": "Na5U3Po8", "space_group": "R-3m", "share_of_atoms": 0.889, "formation_energy_eV_per_atom": -0.862, "structure_is_by_analogy": true}, {"formula": "Na2Po", "space_group": "Fm-3m", "share_of_atoms": 0.067, "formation_energy_eV_per_atom": -0.943, "structure_is_by_analogy": true}, {"formula": "NaPo3", "space_group": "Im-3m", "share_of_atoms": 0.044, "formation_energy_eV_per_atom": -0.4, "structure_is_by_analogy": true}], "energy_above_that_mixture_meV_per_atom": -13}, "notes_on_the_results": {"notes": ["The states at the Fermi level are averaged over about 0.1 eV. Its bands overlap so little that this average may be what gives it most of them, so they and the Sommerfeld coefficient are only rough.", "The formation energy is relative to bcc Na, α-U and simple cubic Po.", "The relaxed crystal is itself among the listed phases, one built by analogy with a form of K₂UTe₃.", "Polonium and uranium have no stable isotopes, so this crystal is radioactive.", "The magnetic order is undecided, since the lowest states are too close to rank with confidence.", "Any gap is under 0.05 eV, as the valence and conduction bands touch or nearly do. DFT can miss strong correlation in the 5f bands of uranium, so the real states at the Fermi level may be quite different.", "Its bands, in r²SCAN+rVV10, touch or overlap only slightly, and that functional can close a real gap."]}, "run_times": {"relaxation_and_ground_state": ["r²SCAN+rVV10 single point (12 atoms, 3×3×3 k-mesh, spin-polarised): 2.5 min on 4 vCPUs (Intel Xeon).", "r²SCAN+rVV10 single point, 19 runs: from 31 s (12 atoms, 100 k-points, light settings) to 27 min (48 atoms, 48 k-points, spin-polarised, light settings) on 16 vCPUs (Intel Xeon), summing to 71 min.", "r²SCAN+rVV10 relaxation (12 atoms, 96 k-points, spin-polarised, 13 steps): 18 min on 16 vCPUs (Intel Xeon).", "r²SCAN+rVV10 single point with band energies, 2 runs (24 atoms, 120 k-points, spin-polarised): 4.3 min (bands at 22 k-points) and 5.9 min (bands at 120 k-points) on 16 vCPUs (Intel Xeon).", "r²SCAN+rVV10 single point with density of states (24 atoms, 30 k-points, 240-point k-mesh for the density of states, spin-polarised): 3.4 min on 16 vCPUs (Intel Xeon).", "r²SCAN+rVV10+SOC single point with density of states (24 atoms, 30 k-points, 240-point k-mesh for the density of states): 1.7 h on 16 vCPUs (Intel Xeon).", "r²SCAN+rVV10+SOC single point with band energies (24 atoms, 30 k-points, bands at 11 k-points): 58 min on 16 vCPUs (Intel Xeon).", "Together these used 70 vCPU-hours."]}}